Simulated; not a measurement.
{"formula": "LaS2", "space_group": "Pnma", "property": "band gap under pressure", "method": {"name": "r²SCAN, from cells of slightly less and more volume with the shape and atoms relaxed, at 0 K", "program": "dft", "known_error": "In our tests of r²SCAN on nine mostly stiff crystals without moments, the gap's dE/d ln V was on average 1.0 eV from the measured one and its dE/dP 7 meV per GPa, though a soft crystal's error per GPa can be many times that."}, "structure": {"cell": {"a": 8.183, "b": 16.423, "c": 4.165}, "sites": [["La", "8d", 0.13, 0.1117, 0.216], ["S", "4c", 0.0995, 0.25, 0.6592], ["S", "4c", 0.3939, 0.25, 0.143], ["S", "8d", 0.1255, 0.5672, 0.2378]], "relaxed_in": "r²SCAN", "starting_structure": "a measured one from the Crystallography Open Database"}, "values": {"gap_slope_with_pressure_meV_per_GPa": -35.1, "gap_slope_with_log_volume_eV": 2.49, "least_direct_gap_slope_with_log_volume_eV": 3.58, "hydrostatic_bulk_modulus_GPa": 70.9}, "ground_state": {"method": "r²SCAN", "program": "dft", "energy_above_hull_meV_per_atom": 0, "band_gap_eV": 0.92, "magnetic_order": "none"}, "notes_on_the_results": {"notes": ["With 2% less and more volume (steps of 0.02 in ln V), and the shape and atoms relaxed, the pressure changes by +1.49 and −1.35 GPa, which is a bulk modulus of 70.9 GPa. Each 1% of volume changes a by 0.35%, b by 0.26% and c by 0.40%.", "The r²SCAN gap changes by −51 meV when squeezed and by +49 meV when stretched, so dE/d ln V is 2.49 eV and dE/dP is −35.1 meV per GPa.", "The least direct gap changes by −71 meV when squeezed and by +72 meV when stretched, so its dE/d ln V is 3.58 eV and its dE/dP is −50.4 meV per GPa.", "The remaining notes are on the crystal's structure and ground state.", "At its size, the gap in r²SCAN is typically 20 to 40% too narrow, by our tests, and can be under half the real one."]}, "run_times": {"this_property": ["r²SCAN relaxation in a fixed cell, 6 runs (24 atoms, 80 k-points): from 15 s (1 step) to 38 s (5 steps) on 16 vCPUs (AMD EPYC), summing to 2.7 min.", "r²SCAN single point with band energies, 3 runs (24 atoms, 40 k-points, bands at 46 k-points): 23 to 28 s each on 16 vCPUs (AMD EPYC), summing to 75 s.", "Together these used 63 vCPU-minutes."]}}